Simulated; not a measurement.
{"material": "Cu₃Au(111) on LiTaO₃(10−10) (lithium niobate structure)", "family": "metal films on oxides and halides", "design": {"metal": "Cu3Au(111)", "substrate": "LiTaO3(10-10)"}, "interface": "Cu₃Au(111) on LiTaO₃(10−10) (lithium niobate structure)", "metal_structure": "L1₂", "model": "A clean film on a clean face, at 0 K. It is strained to a common cell with at least six of its atoms to a layer, and never to a smaller one or a multiple of that, even where the two lattices match, so it usually meets the face at many different sites. The work of adhesion is the work to part them, or twice the metal's surface energy if that is less. The contact angle follows from it by the Young–Dupré equation.", "method": "r²SCAN+rVV10 with PAW at 450 eV, in the DFT code. The learned potential PET-MAD searched for the face's reconstruction and the film's placing, and DFT relaxed the lowest that it found, with the ceramic's lower half held and the film's outer layers rigid. There is no dipole correction. Each material's crystal and surface energy, and an insulator's band edges, were calculated once beforehand, and aren't among this design's timed runs.", "check_against_measurements": {"summary": "The work of adhesion was compared with published wetting, mostly read at second hand (Harding 1970, Ogino 1973, Li 1992, Gladkikh 2015, and others). Nearly all is of liquid drops, whose works were divided by 0.78, the median ratio of the liquids' measured tensions to the calculated surface energies. On 46 pairs, changes were 0.73 J/m² off, against 0.84 for predicting none, but changes of substrate alone were no better than predicting none, and Fe, Co and Ni on silica came out about 1 J/m² too low. So the least change is supported only for a change of metal. A single contact angle, fitted to all pairs, does better, at 0.60. Pairs that reacted in the laboratory were left out, though some are allowed here, such as Ti on MgO. The angle was not scored, and the height and the barrier are unchecked. Three pairs that were found later, on Y₂O₃ and BaTiO₃, were missed by 0.4 to 0.6 J/m², and leave those figures nearly as they are. Only 16 of the listed crystals were compared, so the rest are unchecked, as are films of Sb, Bi and compounds.", "properties": {"work of adhesion": {"bar": "missed, with an error in a change of 0.73 J/m² where at most 0.45 was allowed, and 73% of signs right where 80% were needed", "least_change_taken_as_resolved": "0.8 J/m²"}}, "failed": {"a work of adhesion's change between two substrates": "an error in a change of 0.68 J/m², against a bar of 0.45 and 0.60 for predicting no change"}}, "warnings": ["There is no Hubbard U, and no spin unless the metal is a magnet, so electrons that pass to the oxide's cations are poorly described.", "The film is perfectly ordered, and none of its elements is let gather at a face. Its contact angle is only formal."], "work_of_adhesion_J_per_m2": 0.83, "work_to_part_J_per_m2": 0.83, "work_to_part_before_sides_relax_J_per_m2": 1.45, "work_to_part_by_PET_MAD_J_per_m2": 0.44, "given_back_as_sides_relax_J_per_m2": {"film": 0.12, "ceramic": 0.51}, "contact_angle_degrees": 119, "metal_surface_energy_J_per_m2": 1.63, "ceramic_surface_energy_mean_of_both_faces_J_per_m2": 1.66, "first_layer_above_highest_ceramic_atom_angstrom": 1.94, "first_layer_to_nearest_ceramic_atom": {"Au–O": {"least_angstrom": 2.29, "mean_angstrom": 2.77, "film_atoms": 6, "film_atoms_near_the_least": 3, "near_means_within_angstrom": 0.35}, "Au–Li": {"least_angstrom": 2.65, "mean_angstrom": 3.36, "film_atoms": 6, "film_atoms_near_the_least": 2, "near_means_within_angstrom": 0.35}, "Au–Ta": {"least_angstrom": 2.81, "mean_angstrom": 3.43, "film_atoms": 6, "film_atoms_near_the_least": 2, "near_means_within_angstrom": 0.35}, "Cu–O": {"least_angstrom": 1.98, "mean_angstrom": 2.61, "film_atoms": 18, "film_atoms_near_the_least": 9, "near_means_within_angstrom": 0.35}, "Cu–Li": {"least_angstrom": 2.69, "mean_angstrom": 3.34, "film_atoms": 18, "film_atoms_near_the_least": 9, "near_means_within_angstrom": 0.35}, "Cu–Ta": {"least_angstrom": 2.87, "mean_angstrom": 3.38, "film_atoms": 18, "film_atoms_near_the_least": 8, "near_means_within_angstrom": 0.35}}, "in_the_top_angstrom_of_a_cell_of_the_bare_face": "4 O and 2 Li", "area_angstrom2": 140.8, "film_principal_strains": [0.0081, -0.0265], "angle_as_laid_between_film_shortest_in_plane_bond_and_face_shortest_repeat_degrees": 0.0, "k_mesh": [5, 1, 1], "electron_barrier_with_HSE06_edges_eV": 1.62, "ceramic_HSE06_gap_on_its_mesh_eV": 5.48, "barrier_range_over_the_middle_atoms_eV": 1.33, "barrier_definition": "The bulk's HSE06 conduction edge, lined up on the electrostatic potential at the slab's middle atoms, less the slab's r²SCAN+rVV10 Fermi level. The range is the span of those atoms' line-ups. That span is between single sites of a thin, relaxed slab, and isn't the mean's error. In 173 test designs the innermost atoms alone moved the mean by at most about 0.25 eV.", "bulk_HSE06_and_r2SCAN_edges_seconds_on_16_CPUs": 25, "crystals": ["LiTaO₃ is indexed in R3c, with a = 5.116 Å, c = 13.763 Å, as DFT relaxed it. It started from the Crystallography Open Database's entry 2101846, which PET-MAD relaxed first.", "Cu₃Au is indexed in Pm-3m, with a = 3.716 Å, as DFT relaxed it. It started from the Crystallography Open Database's entry 9013496, which PET-MAD relaxed first."], "structure_relaxed_by_PET_MAD": {"cell_angstrom": [[-1.782, 4.795, 0.0], [-25.801, -9.59, 0.0], [0.0, 0.0, 28.193]], "elements": ["O", "O", "O", "O", "O", "O", "O", "O", "Li", "Li", "Li", "Li", "Ta", "Ta", "Ta", "Ta", "O", "O", "O", "O", "O", "O", "O", "O", "O", "O", "O", "O", "Li", "Li", "Li", "Li", "Ta", "Ta", "Ta", "Ta", "O", "O", "O", "O", "O", "O", "O", "O", "O", "O", "O", "O", "Li", "Li", "Li", "Li", "Ta", "Ta", "Ta", "Ta", "O", "O", "O", "O", "O", "O", "O", "O", "O", "O", "O", "O", "Li", "Li", "Li", "Li", "Ta", "Ta", "Ta", "Ta", "O", "O", "O", "O", "O", "O", "O", "O", "O", "O", "O", "O", "Li", "Li", "Li", "Li", "Ta", "Ta", "Ta", "Ta", "O", "O", "O", "O", "O", "O", "O", "O", "O", "O", "O", "O", "Li", "Li", "Li", "Li", "Ta", "Ta", "Ta", "Ta", "O", "O", "O", "O", "Cu", "Cu", "Cu", "Cu", "Cu", "Cu", "Cu", "Cu", "Cu", "Cu", "Cu", "Cu", "Cu", "Cu", "Cu", "Cu", "Cu", "Cu", "Au", "Au", "Au", "Au", "Au", "Au", "Cu", "Cu", "Cu", "Cu", "Cu", "Cu", "Cu", "Cu", "Cu", "Cu", "Cu", "Cu", "Cu", "Cu", "Cu", "Cu", "Cu", "Cu", "Au", "Au", "Au", "Au", "Au", "Au", "Cu", "Cu", "Cu", "Cu", "Cu", "Cu", "Cu", "Cu", "Cu", "Cu", "Cu", "Cu", "Cu", "Cu", "Cu", "Cu", "Cu", "Cu", "Au", "Au", "Au", "Au", "Au", "Au", "Cu", "Cu", "Cu", "Cu", "Cu", "Cu", "Cu", "Cu", "Cu", "Cu", "Cu", "Cu", "Cu", "Cu", "Cu", "Cu", "Cu", "Cu", "Au", "Au", "Au", "Au", "Au", "Au"], "positions_angstrom": [[-14.288, -0.324, 5.5], [-27.188, -5.12, 5.5], [-6.363, -1.895, 5.5], [-19.264, -6.69, 5.5], [-5.072, 1.772, 6.428], [-17.973, -3.023, 6.428], [-10.917, -2.257, 6.429], [-23.818, -7.052, 6.429], [-4.537, -1.643, 6.149], [-17.438, -6.438, 6.149], [-12.741, 0.679, 6.149], [-25.642, -4.116, 6.149], [-8.908, 1.935, 6.781], [-21.809, -2.86, 6.781], [-0.813, -0.092, 6.781], [-13.714, -4.887, 6.781], [-9.426, 0.166, 6.499], [-22.327, -4.629, 6.499], [-2.361, 0.91, 6.499], [-15.262, -3.885, 6.499], [-8.408, -1.944, 7.792], [-21.309, -6.739, 7.792], [-2.968, 3.173, 7.793], [-15.869, -1.622, 7.793], [-12.737, -3.861, 8.012], [-25.638, -8.656, 8.012], [-7.499, 1.798, 8.012], [-20.4, -2.998, 8.012], [-1.18, 2.362, 8.211], [-14.081, -2.434, 8.211], [-7.583, -0.162, 8.21], [-20.484, -4.957, 8.21], [-3.961, 1.321, 7.727], [-16.862, -3.474, 7.727], [-10.369, -1.19, 7.727], [-23.27, -5.986, 7.727], [-4.291, -0.567, 7.999], [-17.191, -5.362, 7.999], [-11.852, 0.025, 8.0], [-24.752, -4.77, 8.0], [-5.011, 1.967, 9.244], [-17.911, -2.828, 9.244], [-10.742, -2.364, 9.244], [-23.642, -7.16, 9.244], [-9.138, 0.026, 9.415], [-22.039, -4.769, 9.415], [-2.234, 1.204, 9.415], [-15.135, -3.591, 9.415], [-8.635, -3.21, 9.463], [-21.536, -8.005, 9.463], [-2.185, -0.812, 9.463], [-15.085, -5.607, 9.463], [-13.212, 0.546, 9.463], [-26.113, -4.249, 9.463], [-4.98, -1.851, 9.463], [-17.88, -6.646, 9.463], [-13.529, -1.327, 9.662], [-26.43, -6.122, 9.662], [-6.443, -0.639, 9.662], [-19.344, -5.434, 9.662], [-12.708, -3.652, 10.8], [-25.611, -8.436, 10.785], [-7.333, 1.652, 10.8], [-20.237, -3.15, 10.795], [-3.99, -0.824, 10.831], [-16.872, -5.632, 10.842], [-11.764, 0.434, 10.801], [-24.682, -4.368, 10.842], [-5.073, 0.81, 10.742], [-18.0, -4.009, 10.738], [-11.578, -1.519, 10.713], [-24.516, -6.338, 10.716], [-8.051, -0.235, 10.868], [-20.955, -5.043, 10.875], [-1.602, 2.129, 10.873], [-14.487, -2.688, 10.877], [-8.382, -2.123, 11.103], [-21.308, -6.928, 11.116], [-3.107, 3.317, 11.07], [-15.989, -1.498, 11.122], [-9.271, 0.349, 12.278], [-22.2, -4.46, 12.267], [-2.156, 0.881, 12.263], [-15.041, -3.941, 12.276], [-13.632, -1.541, 12.505], [-26.507, -6.288, 12.458], [-6.625, -0.566, 12.491], [-19.477, -5.4, 12.42], [-1.882, 4.845, 12.728], [-14.736, 0.071, 12.729], [-6.404, -2.494, 12.607], [-19.318, -7.313, 12.612], [-4.497, 3.787, 12.482], [-17.393, -1.031, 12.497], [-9.158, -3.387, 12.464], [-22.071, -8.189, 12.486], [-5.037, 1.819, 12.494], [-17.899, -3.012, 12.494], [-10.86, -2.252, 12.436], [-23.767, -7.056, 12.447], [-4.093, -0.535, 13.825], [-17.042, -5.459, 13.789], [-11.789, 0.139, 13.644], [-24.688, -4.638, 13.78], [-8.486, -2.376, 13.884], [-21.377, -7.128, 13.869], [-3.195, 3.464, 13.74], [-16.155, -1.314, 13.873], [-8.448, -0.434, 13.849], [-21.42, -5.173, 13.874], [-2.019, 1.976, 13.849], [-14.882, -2.776, 13.805], [-12.171, -1.767, 13.635], [-25.088, -6.567, 13.626], [-5.744, 0.565, 13.659], [-18.628, -4.273, 13.628], [-12.853, -3.424, 14.234], [-25.858, -8.201, 14.208], [-7.332, 1.465, 14.138], [-20.284, -3.519, 14.059], [-14.53, 0.799, 16.122], [-35.143, -9.797, 16.398], [-23.15, -2.305, 15.905], [-17.956, -3.285, 16.273], [-31.681, -5.578, 16.004], [-26.54, -6.442, 16.314], [-16.235, -1.236, 15.905], [-36.775, -11.651, 16.272], [-24.854, -4.382, 15.951], [-19.561, -5.149, 16.296], [-33.369, -7.69, 16.063], [-28.182, -8.418, 16.395], [-13.71, -1.575, 16.348], [-36.021, -7.288, 15.924], [-22.398, -4.673, 16.452], [-18.861, -0.796, 15.981], [-30.849, -8.009, 16.323], [-27.441, -3.991, 16.108], [-15.376, -3.635, 16.286], [-37.71, -9.296, 16.199], [-23.931, -6.754, 16.217], [-20.563, -2.782, 16.247], [-32.492, -10.099, 16.225], [-29.107, -6.051, 16.184], [-15.012, -2.189, 18.422], [-37.361, -7.716, 18.311], [-23.61, -5.446, 18.478], [-20.167, -1.324, 18.343], [-32.216, -8.601, 18.409], [-28.763, -4.553, 18.364], [-16.731, -4.141, 18.424], [-13.288, -0.147, 18.378], [-25.31, -7.347, 18.398], [-21.842, -3.332, 18.44], [-33.89, -10.546, 18.416], [-30.482, -6.559, 18.358], [-15.823, 0.19, 18.293], [-36.541, -10.115, 18.445], [-24.373, -3.042, 18.2], [-19.319, -3.711, 18.432], [-33.021, -6.222, 18.296], [-27.92, -6.925, 18.419], [-17.577, -1.705, 18.273], [-12.405, -2.571, 18.4], [-26.163, -4.905, 18.321], [-21.012, -5.777, 18.352], [-34.784, -8.119, 18.302], [-29.626, -8.992, 18.414], [-17.294, -0.282, 20.548], [-37.904, -10.672, 20.548], [-25.895, -3.479, 20.548], [-20.703, -4.278, 20.548], [-34.495, -6.676, 20.548], [-29.304, -7.475, 20.548], [-13.807, -3.08, 20.548], [-36.2, -8.674, 20.548], [-22.408, -6.276, 20.548], [-18.999, -2.28, 20.548], [-31.008, -9.473, 20.548], [-27.599, -5.477, 20.548], [-16.403, -2.68, 20.548], [-38.795, -8.274, 20.548], [-25.004, -5.877, 20.548], [-21.594, -1.881, 20.548], [-33.604, -9.073, 20.548], [-30.195, -5.078, 20.548], [-14.698, -0.682, 20.548], [-35.308, -11.071, 20.548], [-23.299, -3.879, 20.548], [-18.108, -4.678, 20.548], [-31.899, -7.076, 20.548], [-26.708, -7.875, 20.548], [-14.427, 0.783, 22.693], [-35.037, -9.606, 22.693], [-23.028, -2.414, 22.693], [-17.836, -3.213, 22.693], [-31.628, -5.61, 22.693], [-26.437, -6.41, 22.693], [-16.132, -1.215, 22.693], [-36.742, -11.604, 22.693], [-24.732, -4.412, 22.693], [-19.541, -5.211, 22.693], [-33.333, -7.608, 22.693], [-28.141, -8.408, 22.693], [-13.536, -1.614, 22.693], [-35.928, -7.209, 22.693], [-22.137, -4.811, 22.693], [-18.728, -0.815, 22.693], [-30.737, -8.008, 22.693], [-27.328, -4.012, 22.693], [-15.241, -3.612, 22.693], [-37.633, -9.207, 22.693], [-23.841, -6.809, 22.693], [-20.432, -2.813, 22.693], [-32.442, -10.006, 22.693], [-29.033, -6.01, 22.693]]}, "structure_relaxed_by_DFT": {"cell_angstrom": [[-1.782, 4.795, 0.0], [-25.801, -9.59, 0.0], [0.0, 0.0, 28.193]], "elements": ["O", "O", "O", "O", "O", "O", "O", "O", "Li", "Li", "Li", "Li", "Ta", "Ta", "Ta", "Ta", "O", "O", "O", "O", "O", "O", "O", "O", "O", "O", "O", "O", "Li", "Li", "Li", "Li", "Ta", "Ta", "Ta", "Ta", "O", "O", "O", "O", "O", "O", "O", "O", "O", "O", "O", "O", "Li", "Li", "Li", "Li", "Ta", "Ta", "Ta", "Ta", "O", "O", "O", "O", "O", "O", "O", "O", "O", "O", "O", "O", "Li", "Li", "Li", "Li", "Ta", "Ta", "Ta", "Ta", "O", "O", "O", "O", "O", "O", "O", "O", "O", "O", "O", "O", "Li", "Li", "Li", "Li", "Ta", "Ta", "Ta", "Ta", "O", "O", "O", "O", "O", "O", "O", "O", "O", "O", "O", "O", "Li", "Li", "Li", "Li", "Ta", "Ta", "Ta", "Ta", "O", "O", "O", "O", "Cu", "Cu", "Cu", "Cu", "Cu", "Cu", "Cu", "Cu", "Cu", "Cu", "Cu", "Cu", "Cu", "Cu", "Cu", "Cu", "Cu", "Cu", "Au", "Au", "Au", "Au", "Au", "Au", "Cu", "Cu", "Cu", "Cu", "Cu", "Cu", "Cu", "Cu", "Cu", "Cu", "Cu", "Cu", "Cu", "Cu", "Cu", "Cu", "Cu", "Cu", "Au", "Au", "Au", "Au", "Au", "Au", "Cu", "Cu", "Cu", "Cu", "Cu", "Cu", "Cu", "Cu", "Cu", "Cu", "Cu", "Cu", "Cu", "Cu", "Cu", "Cu", "Cu", "Cu", "Au", "Au", "Au", "Au", "Au", "Au", "Cu", "Cu", "Cu", "Cu", "Cu", "Cu", "Cu", "Cu", "Cu", "Cu", "Cu", "Cu", "Cu", "Cu", "Cu", "Cu", "Cu", "Cu", "Au", "Au", "Au", "Au", "Au", "Au"], "positions_angstrom": [[-14.288, -0.324, 5.5], [-27.188, -5.12, 5.5], [-6.363, -1.895, 5.5], [-19.264, -6.69, 5.5], [-5.072, 1.772, 6.428], [-17.973, -3.023, 6.428], [-10.917, -2.257, 6.429], [-23.818, -7.052, 6.429], [-4.537, -1.643, 6.149], [-17.438, -6.438, 6.149], [-12.741, 0.679, 6.149], [-25.642, -4.116, 6.149], [-8.908, 1.935, 6.781], [-21.809, -2.86, 6.781], [-0.813, -0.092, 6.781], [-13.714, -4.887, 6.781], [-9.426, 0.166, 6.499], [-22.327, -4.629, 6.499], [-2.361, 0.91, 6.499], [-15.262, -3.885, 6.499], [-8.408, -1.944, 7.792], [-21.309, -6.739, 7.792], [-2.968, 3.173, 7.793], [-15.869, -1.622, 7.793], [-12.737, -3.861, 8.012], [-25.638, -8.656, 8.012], [-7.499, 1.798, 8.012], [-20.4, -2.998, 8.012], [-1.18, 2.362, 8.211], [-14.081, -2.434, 8.211], [-7.583, -0.162, 8.21], [-20.484, -4.957, 8.21], [-3.961, 1.321, 7.727], [-16.862, -3.474, 7.727], [-10.369, -1.19, 7.727], [-23.27, -5.986, 7.727], [-4.291, -0.567, 7.999], [-17.191, -5.362, 7.999], [-11.852, 0.025, 8.0], [-24.752, -4.77, 8.0], [-5.011, 1.967, 9.244], [-17.911, -2.828, 9.244], [-10.742, -2.364, 9.244], [-23.642, -7.16, 9.244], [-9.138, 0.026, 9.415], [-22.039, -4.769, 9.415], [-2.234, 1.204, 9.415], [-15.135, -3.591, 9.415], [-8.635, -3.21, 9.463], [-21.536, -8.005, 9.463], [-2.185, -0.812, 9.463], [-15.085, -5.607, 9.463], [-13.212, 0.546, 9.463], [-26.113, -4.249, 9.463], [-4.98, -1.851, 9.463], [-17.88, -6.646, 9.463], [-13.529, -1.327, 9.662], [-26.43, -6.122, 9.662], [-6.443, -0.639, 9.662], [-19.344, -5.434, 9.662], [-12.698, -3.634, 10.791], [-25.607, -8.422, 10.773], [-7.326, 1.649, 10.79], [-20.227, -3.155, 10.784], [-3.984, -0.815, 10.81], [-16.868, -5.623, 10.816], [-11.755, 0.43, 10.772], [-24.677, -4.374, 10.818], [-5.046, 0.824, 10.752], [-17.981, -4.002, 10.739], [-11.567, -1.52, 10.723], [-24.5, -6.338, 10.725], [-8.049, -0.241, 10.874], [-20.953, -5.062, 10.878], [-1.612, 2.141, 10.876], [-14.494, -2.68, 10.884], [-8.373, -2.13, 11.076], [-21.304, -6.94, 11.094], [-3.105, 3.33, 11.056], [-15.988, -1.49, 11.096], [-9.283, 0.334, 12.261], [-22.2, -4.47, 12.252], [-2.161, 0.886, 12.246], [-15.04, -3.941, 12.264], [-13.658, -1.551, 12.514], [-26.529, -6.299, 12.463], [-6.663, -0.56, 12.508], [-19.511, -5.408, 12.434], [-1.896, 4.835, 12.709], [-14.737, 0.067, 12.746], [-6.483, -2.483, 12.648], [-19.351, -7.317, 12.61], [-4.515, 3.785, 12.483], [-17.398, -1.042, 12.493], [-9.173, -3.384, 12.45], [-22.082, -8.201, 12.491], [-5.02, 1.828, 12.488], [-17.876, -3.014, 12.487], [-10.844, -2.226, 12.45], [-23.754, -7.057, 12.454], [-4.111, -0.532, 13.782], [-17.064, -5.48, 13.729], [-11.841, 0.155, 13.582], [-24.693, -4.652, 13.742], [-8.434, -2.399, 13.843], [-21.342, -7.151, 13.842], [-3.188, 3.491, 13.718], [-16.151, -1.3, 13.852], [-8.448, -0.472, 13.815], [-21.387, -5.212, 13.826], [-2.02, 1.994, 13.809], [-14.894, -2.767, 13.793], [-12.18, -1.77, 13.644], [-25.1, -6.596, 13.629], [-5.768, 0.593, 13.662], [-18.636, -4.264, 13.626], [-12.854, -3.432, 14.208], [-25.849, -8.242, 14.157], [-7.342, 1.507, 14.104], [-20.289, -3.498, 14.029], [-14.535, 0.75, 16.093], [-35.146, -9.811, 16.337], [-23.147, -2.326, 15.899], [-17.958, -3.286, 16.234], [-31.696, -5.615, 15.999], [-26.538, -6.463, 16.271], [-16.228, -1.251, 15.889], [-36.774, -11.676, 16.234], [-24.849, -4.396, 15.97], [-19.572, -5.16, 16.26], [-33.363, -7.694, 16.035], [-28.189, -8.441, 16.338], [-13.7, -1.621, 16.283], [-36.012, -7.315, 15.901], [-22.371, -4.708, 16.374], [-18.884, -0.802, 15.984], [-30.839, -8.042, 16.275], [-27.438, -4.022, 16.071], [-15.385, -3.659, 16.244], [-37.714, -9.327, 16.143], [-23.934, -6.769, 16.179], [-20.568, -2.795, 16.195], [-32.511, -10.111, 16.188], [-29.109, -6.071, 16.121], [-15.015, -2.175, 18.354], [-37.372, -7.739, 18.257], [-23.62, -5.418, 18.408], [-20.187, -1.341, 18.308], [-32.222, -8.592, 18.358], [-28.777, -4.562, 18.304], [-16.738, -4.14, 18.375], [-13.307, -0.161, 18.312], [-25.311, -7.349, 18.351], [-21.87, -3.34, 18.361], [-33.897, -10.556, 18.359], [-30.493, -6.562, 18.289], [-15.85, 0.204, 18.269], [-36.541, -10.131, 18.387], [-24.414, -3.019, 18.195], [-19.327, -3.717, 18.372], [-33.048, -6.219, 18.274], [-27.92, -6.937, 18.351], [-17.594, -1.709, 18.229], [-12.409, -2.58, 18.347], [-26.185, -4.916, 18.281], [-21.019, -5.773, 18.303], [-34.796, -8.136, 18.246], [-29.63, -8.993, 18.362], [-17.292, -0.28, 20.475], [-37.902, -10.67, 20.475], [-25.893, -3.477, 20.475], [-20.701, -4.276, 20.475], [-34.493, -6.674, 20.475], [-29.302, -7.473, 20.475], [-13.806, -3.078, 20.475], [-36.198, -8.672, 20.475], [-22.406, -6.274, 20.475], [-18.997, -2.278, 20.475], [-31.006, -9.471, 20.475], [-27.597, -5.475, 20.475], [-16.401, -2.678, 20.475], [-38.794, -8.272, 20.475], [-25.002, -5.875, 20.475], [-21.593, -1.879, 20.475], [-33.602, -9.072, 20.475], [-30.193, -5.076, 20.475], [-14.697, -0.68, 20.475], [-35.307, -11.07, 20.475], [-23.297, -3.877, 20.475], [-18.106, -4.676, 20.475], [-31.898, -7.074, 20.475], [-26.706, -7.873, 20.475], [-14.426, 0.785, 22.62], [-35.036, -9.604, 22.62], [-23.026, -2.412, 22.62], [-17.835, -3.211, 22.62], [-31.626, -5.608, 22.62], [-26.435, -6.408, 22.62], [-16.13, -1.213, 22.62], [-36.74, -11.602, 22.62], [-24.731, -4.41, 22.62], [-19.539, -5.209, 22.62], [-33.331, -7.606, 22.62], [-28.14, -8.406, 22.62], [-13.534, -1.612, 22.62], [-35.927, -7.207, 22.62], [-22.135, -4.809, 22.62], [-18.726, -0.813, 22.62], [-30.735, -8.006, 22.62], [-27.326, -4.01, 22.62], [-15.239, -3.61, 22.62], [-37.631, -9.205, 22.62], [-23.839, -6.807, 22.62], [-20.43, -2.811, 22.62], [-32.44, -10.004, 22.62], [-29.031, -6.008, 22.62]]}, "run_times": ["search of a film's placings with PET-MAD (216 atoms): 506 s on 16 vCPUs (AMD EPYC).", "r²SCAN+rVV10 relaxation of a slab, 5 runs (96 to 216 atoms): 203 to 878 s each on 16 vCPUs (AMD EPYC, Intel Xeon).", "r²SCAN+rVV10 levels of a slab (216 atoms): 252 s on 16 vCPUs (AMD EPYC)."]}